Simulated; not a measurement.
{"formula": "Sn", "space_group": "I4_1/amd", "property": "electric field gradients and quadrupole couplings", "method": {"name": "r²SCAN", "program": "dft", "known_error": "In our tests on 74 crystals, 83 quadrupole couplings of various elements lay typically 10% from the measured ones, and within 25% four times in five, though small ones can be far off."}, "notes": ["The gradients are for atoms at rest. Vzz is the tensor's principal value of largest size.", "Spin–orbit coupling is left out, which can move the gradients at and beside Sn. In our tests it moved some heavy elements' by next to nothing, and Bi's in Bi₂Se₃ by over half.", "The remaining notes are on the crystal's structure and ground state.", "A crystal with this formula and space group has been made, but this one began from another, predicted structure, and needn't have the same arrangement of atoms.", "r²SCAN puts grey tin, the reference for Sn, about 0.1 eV per atom too far below white tin, the metal (against the real difference in Mehl et al., arXiv:2010.07168). So a metal's formation energy can be about 0.1 eV too high for each Sn atom, as our fit to measured intermetallics also finds, with a wide scatter. That changes its energy above the hull only where elemental Sn is a competing phase."], "caution": "The crystal's structure or ground state is in some doubt; see the notes after the results.", "structure": {"origin_choice": 2, "cell": {"a": 8.507, "c": 3.135}, "sites": [["Sn", "8c", 0, 0, 0]], "relaxed_in": "r²SCAN", "starting_structure": "a calculated one from the Open Quantum Materials Database"}, "values": {"sites": {"Sn": {"Vzz_1e21_V_per_m2": 10.4, "asymmetry": 0.1, "Vzz_axis": "at 70° to its shortest bond (to Sn)"}}}, "ground_state": {"method": "r²SCAN", "program": "dft", "energy_above_hull_meV_per_atom": 227, "magnetic_order": "none"}, "notes_on_the_results": {"notes": ["Among the atoms of Sn, Vzz lies along 4 different directions.", "By Löwdin's projections, Sn's p orbital along the axis of Vzz holds 0.71 electrons, and the two across it 0.83 each on average. These counts move charge from anions to cations, so they compare only between sites with like neighbours, and to about 0.03 electron. In our tests an imbalance of under 0.2 electron followed the gradient poorly.", "The remaining notes are on the crystal's structure and ground state.", "Another structure of this formula, a measured one (COD 9008568) in space group Fd-3m, lies 227 meV per atom below the crystal."]}, "run_times": {"this_property": ["r²SCAN single point with electric field gradients (4 atoms, 10,125 k-points): 15 s on 16 vCPUs (Intel Xeon).", "r²SCAN single point with electric field gradients (4 atoms, 3,993 k-points): 42 s on 4 vCPUs (Intel Xeon).", "r²SCAN single point (4 atoms, 2,187 k-points): 33 s on 4 vCPUs (Intel Xeon).", "Together these used 9.0 vCPU-minutes."]}}